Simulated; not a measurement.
{"formula": "Ce5CuSn3", "space_group": "P6_3/mcm", "property": "electric field gradients and quadrupole couplings", "method": {"name": "r²SCAN", "program": "dft", "known_error": "In our tests on 74 crystals, none a known magnet or with a U, 83 quadrupole couplings lay typically 10% from the measured ones, but small ones can be far off, and in four salts with nearly degenerate d orbitals Fe's Mössbauer splittings were mostly 1.6 to 3 times too large."}, "notes": ["The gradients are for atoms at rest. Vzz is the tensor's principal value of largest size. A coupling is the size of eQVzz/h, for the isotope's tabulated quadrupole moment Q (Stone, IAEA, INDC(NDS)-0833, 2021). A site's number counts its element's sites in the structure's order.", "Spin–orbit coupling is left out, which can move the gradients at and beside Ce and Sn. In our tests it moved some heavy elements' by next to nothing, and Bi's in Bi₂Se₃ by over half.", "The gradients are those of the magnetic state, whose order, uneven filling of the orbitals or slight distortion can give a site a gradient or an asymmetry that the structure's symmetry forbids. Where it makes a site's atoms differ, the largest is given. An NQR line leaves out the hyperfine field of that order, which would split it.", "The remaining notes are on the crystal's structure and ground state.", "r²SCAN leaves the 4f electron of trivalent Ce at the Fermi level, which can make an insulator a metal. A partly filled 4f shell has several states in r²SCAN, and a calculation can end in one that is up to 0.1 eV per atom above the lowest.", "r²SCAN can give a metal moments that are too large, or that the real one lacks, and can choose the wrong order."], "caution": "Some of these results are doubtful; see the notes after them.", "structure": {"cell": {"a": 9.583, "c": 6.6}, "sites": [["Ce", "4d", "1/3", "2/3", 0], ["Ce", "6g", 0.2698, 0, 0.25], ["Cu", "2b", 0, 0, 0], ["Sn", "6g", 0.622, 0, 0.25]], "relaxed_in": "r²SCAN", "starting_structure": "a calculated one from the Materials Project"}, "values": {"sites": {"Ce1": {"Vzz_1e21_V_per_m2": null}, "Ce2": {"Vzz_1e21_V_per_m2": null}, "Cu": {"Vzz_1e21_V_per_m2": -0.87, "asymmetry": 0.0, "Vzz_axis": "along c (towards a neighbouring Cu)", "isotope": "63Cu", "quadrupole_coupling_size_MHz": 4.63, "highest_NQR_line_MHz": 2.31}, "Sn": {"Vzz_1e21_V_per_m2": -5.82, "asymmetry": 0.36}}}, "ground_state": {"method": "r²SCAN", "program": "dft", "energy_above_hull_meV_per_atom": 48, "magnetic_order": "ferromagnetic"}, "notes_on_the_results": {"notes": ["In 10²¹ V/m², Vzz comes out as +6.74 (asymmetry 0.00) at Ce1 and −3.89 (asymmetry 0.78) at Ce2. That isn't given as a value, since the f shell may be partly filled, and this calculation can't be relied on for which of its orbitals are filled.", "By Löwdin's projections, Cu's d orbitals hold 9.75 electrons, and dxy + dx²−y² − (dxz + dyz)/2 − dz² is 0.00, with z along the axis of Vzz. These counts move charge from anions to cations, so they compare only between sites with like neighbours, and to about 0.03 electron. A positive imbalance makes Vzz more positive, but uneven p orbitals, which aren't counted, often outweigh it.", "At Sn, a coarser mesh of k-points may change the gradient by up to a quarter, or by 0.04 × 10²¹ V/m² where it is small."]}, "run_times": {"this_property": ["r²SCAN single point with electric field gradients, 2 runs (18 atoms, spin-polarised): 3.2 min (216 k-points) and 5.7 min (490 k-points) on 16 vCPUs (AMD EPYC).", "r²SCAN single point (18 atoms, 288 k-points, spin-polarised): 4.1 min on 16 vCPUs (AMD EPYC).", "Together these used 3.5 vCPU-hours."]}}